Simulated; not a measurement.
{"formula": "TiTa6Nb5", "space_group": "Immm", "property": "orbital make-up of the electronic states", "method": {"name": "r²SCAN, with Löwdin's projections of the states", "program": "our DFT code", "known_error": "In our tests on 61 crystals, our DFT code and VASP agreed within 0.05 eV on a centre and 1 point on a share nine times in ten, but another choice of orbitals often changes a share by 10 to 60% of itself, and typically moves a centre by 0.1 eV, or by 0.3 for an early metal's d and 0.7 for a metal's p."}, "notes": ["Our DFT code projects the states on free atoms' orbitals, made orthogonal by Löwdin's method, and our own script averages over energy, so counts and shares are approximate.", "A shell's centre is the mean energy of the middle 80% of its filled states, over all its element's atoms, and its marks are the means around their 10% and 90% points. Its count includes its share of the bonds, so a formally empty shell has one too.", "Energies are from the Fermi level, and states are counted down to −17 eV. A shell may have gaps between its marks, so its centre is a mean and needn't be a level. Weight in a distant band can pull a mark far out, and the centre too.", "Densities of states are of both spins, and are converged to about 5%, except beside narrow peaks and in dips. Those at the Fermi level are averaged over about 0.1 eV, so beside a steep edge they take in its tail.", "The rest of the states lies in shells that aren't named, such as most elements' outer s, or in no orbital, as between the atoms. Most metals' empty p shells aren't projected on, so their neighbours' counts and shares take in part of that weight.", "These states are calculated without spin–orbit coupling, which would split Ta 5d."], "structure": {"cell": {"a": 4.668, "b": 9.336, "c": 9.885}, "sites": [["Ti", "2a", 0, 0, 0], ["Ta", "4h", 0, 0.2568, 0.5], ["Ta", "8l", 0, 0.2512, 0.1662], ["Nb", "2d", 0.5, 0, 0.5], ["Nb", "4i", 0, 0, 0.3311], ["Nb", "4j", 0.5, 0, 0.1687]], "relaxed_in": "r²SCAN", "starting_structure": "a calculated one from the Alexandria database"}, "values": {"filled_shells": {"Ti 3d": {"electrons_per_atom": 2.8, "centre_eV": -1.24, "lower_mark_eV": -3.1, "upper_mark_eV": -0.2}, "Ta 5d": {"electrons_per_atom": 4.0, "centre_eV": -1.65, "lower_mark_eV": -3.4, "upper_mark_eV": -0.3}, "Nb 4d": {"electrons_per_atom": 4.3, "centre_eV": -1.66, "lower_mark_eV": -3.5, "upper_mark_eV": -0.3}}, "states_at_the_fermi_level_per_eV_per_atom": 1.33, "mean_states_per_eV_per_atom_in_ranges_from_the_fermi_level": {"−1.5 to 0 eV": 1.58, "−0.3 to 0 eV": 1.68, "0 to 0.3 eV": 1.11, "0 to 1.5 eV": 0.67}, "shares_at_the_fermi_level_percent": {"Ta 5d": 41, "Nb 4d": 34, "Ti 3d": 9, "the rest": 16}, "states_at_the_fermi_level_per_eV_per_atom_of_its_element": {"Ti 3d": 1.47, "Ta 5d": 1.1, "Nb 4d": 1.09}}, "ground_state": {"method": "r²SCAN", "program": "our DFT code", "energy_above_hull_meV_per_atom": 21, "magnetic_order": "none"}, "notes_on_the_results": {"notes": ["Within 1.5 eV of the Fermi level the density of states, per eV and atom and averaged over about 0.1 eV, is highest (2.12) at −1.40 eV. It stays above half of that from −1.63 to +0.18 eV, which reaches beyond those 1.5 eV. Within 1.5 eV of the Fermi level it is lowest (0.31) at +1.15 eV."]}, "run_times": {"this_property": ["Our DFT code, r²SCAN single point with density of states (12 atoms, 9×9×9 k-mesh, 16×16×16 k-mesh for the density of states): 79 s on 16 vCPUs (AMD EPYC)."]}}